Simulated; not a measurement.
{"formula": "Ba2SrPt", "space_group": "Cmmm", "property": "Bader charges", "method": {"name": "r²SCAN+rVV10, with Bader's analysis of the density", "program": "our DFT code", "known_error": "In our tests on over 100 crystals, our DFT code's and VASP's mean charges of an element differed by 0.01 e in the median, and by about 0.3 e at most, in perchlorates, where our DFT code's match a calculation with all the electrons."}, "notes": ["A Bader charge is not an oxidation state: in a salt it's usually smaller, and in an alloy it also counts how the atoms share the space.", "Our own script averages the atoms' charges, and gives any maximum of the density on a bond between two like atoms of a non-metal or metalloid to those atoms.", "Electrons between the atoms, as in an electride, count as an atom's unless the density has a maximum there.", "The values leave out spin–orbit coupling."], "caution": "The crystal's structure or ground state is in some doubt; see the notes after the results.", "values": {"mean_charges_e": {"Ba": 0.8, "Sr": 0.52, "Pt": -2.12}, "mean_basin_volumes_Å3": {"Ba": 46.6, "Sr": 50.5, "Pt": 50.0}}, "structure": {"cell": {"a": 6.147, "b": 14.111, "c": 4.47}, "sites": [["Ba", "4i", 0, 0.1474, 0], ["Sr", "2c", 0.5, 0, 0.5], ["Pt", "2d", 0, 0, 0.5]], "relaxed_in": "r²SCAN+rVV10", "starting_structure": "a calculated one from the Alexandria database"}, "ground_state": {"method": "r²SCAN+rVV10", "program": "our DFT code", "energy_above_hull_meV_per_atom": 47, "magnetic_order": "none"}, "notes_on_the_results": {"notes": ["The remaining notes are on the crystal's structure and ground state.", "The crystal lies 47 meV per atom above another structure of this formula, one from our own calculations in space group Immm."]}, "run_times": {"this_property": ["Our DFT code, r²SCAN+rVV10 single point with Bader charges (4 atoms, 1,152 k-points): 10 s on 16 vCPUs (AMD EPYC)."]}}